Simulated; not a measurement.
{"formula": "Mg2TeSe", "space_group": "I-42d", "property": "refractive index and optical absorption", "method": {"name": "r²SCAN+rVV10 by independent particles, moved to HSE06's gap, without excitons, local fields, phonons or spin–orbit coupling", "program": "dft", "known_error": "In our tests on 54 crystals with direct gaps over 1.2 eV, it missed the refractive index measured below the gap by 3% on average, while Abbe numbers were about a quarter too high, and absorption near the edge was often only half the measured."}, "notes": ["If p, d or f levels of Te form a band edge, spin–orbit coupling mixes them, which can shrink the spread between polarisations.", "The onsets share the error of HSE06's gap. In our tests on 150 semiconductors to which it gave 1 to 4 eV, HSE06 missed the measured gap by 0.3 eV on average, and was up to about 1 eV too narrow in ionic ones.", "The remaining notes are on the crystal's structure and ground state.", "The gap in r²SCAN+rVV10 is typically 20 to 30% too narrow, by our tests.", "With spin–orbit coupling a gap in r²SCAN+rVV10 is usually too narrow, so it needn't be nearer the real one than the gap without."], "caution": "Some of these results are doubtful; see the notes after them.", "structure": {"cell": {"a": 6.191, "c": 12.314}, "sites": [["Mg", "8d", 0.2774, 0.25, 0.125], ["Te", "4a", 0, 0, 0], ["Se", "4b", 0, 0, 0.5]], "relaxed_in": "r²SCAN+rVV10", "starting_structure": "a calculated one from the Alexandria database"}, "values": {"refractive_index_at_long_wavelengths": 2.2, "electronic_permittivity": 4.85, "refractive_index_at_589_nm": 2.32, "refractive_index_at_589_nm_by_polarisation": {"across c": 2.32, "along c": 2.31}, "birefringence_at_long_wavelengths": 0.003, "birefringence_at_589_nm": 0.002, "abbe_number": 14, "onset_of_direct_absorption_at_1_per_μm_eV": 3.39, "onset_above_band_gap_eV": 0.12, "onset_of_direct_absorption_at_10_per_μm_eV": 4.24, "direct_absorption_at_589_nm_per_μm": 0, "efficiency_of_an_ideal_solar_cell_0.5_μm_thick_by_direct_absorption_percent": 1.9}, "ground_state": {"method": "r²SCAN+rVV10", "program": "dft", "energy_above_hull_meV_per_atom": 23, "magnetic_order": "none"}, "notes_on_the_results": {"notes": ["Every transition is moved up by 0.27 eV, which makes the least direct gap 3.27 eV, as in HSE06. That is also its band gap.", "The transition across r²SCAN+rVV10's least direct gap, at Γ, is allowed: its Kane energy 2|p|²/m is 3.8 eV, as a mean over polarisations (0.00 across c and 11 along c). Another strong transition lies only 0.14 eV higher, and isn't counted.", "Some polarisation reaches 1 per μm at 3.29 eV, and at 3.42 eV all of them do, a spread of 0.13 eV. By axis, it is first reached at 3.42 eV across c and 3.29 eV along c.", "Up to 10 eV, the mean ε₂, smoothed, has peaks of 12 at 5.7 eV and 9.2 at 7.5 eV.", "Spin–orbit coupling, which is left out, narrows the least direct gap by 0.19 eV, and may move the onsets by as much.", "The remaining notes are on the crystal's structure and ground state.", "An estimate puts this formula's other structure higher. It rests on a stored DFT result in the DFT code's r²SCAN, shifted by a fit to the scale of the DFT code's r²SCAN+rVV10. Only the shift depends on a structure that a learned potential relaxed."]}, "run_times": {"this_property": ["HSE06 single point with band energies (8 atoms, 75 k-points, bands at 2 k-points): 50 s on 16 vCPUs (AMD EPYC).", "r²SCAN+rVV10 single point with independent-particle optics, 2 runs (8 atoms, 75 k-points): 24 s (1 k-point for the optics, 18 empty bands) and 76 s (42 empty bands) on 4 vCPUs (AMD EPYC).", "Together these used 20 vCPU-minutes."]}}